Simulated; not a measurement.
{"material": "amorphous Zr₅₉Si₄₁ oxide", "nominal_atomic_percent": {"O": 66.67, "Si": 13.67, "Zr": 19.67}, "how_its_cells_were_made": "The learned potential PET-MAD-S 1.6 cooled 6 melts of about 102 atoms (starting temperature 3800 to 4300 K) at 84 to 94 K/ps, with its pressure corrected to DFT's, to 45% of their starting temperature, and then to 300 K in a few ps. VASP, in r²SCAN+rVV10 without spin, then relaxed each glass's atoms and volume at 0 K. Springs kept the hot anions from pairing. So fast a quench leaves more disorder than a real glass has, and the composition may really crystallise or unmix.", "cell": "Number 2 of 6. One cell's values scatter about the glass's.", "atoms_in_the_cell": {"O": 68, "Si": 14, "Zr": 20}, "structure": {"method": "A learned potential's quench, last relaxed in r²SCAN+rVV10 by our DFT code.", "cubic_cell_side_angstrom": 11.166, "positions_angstrom": {"O": [[9.81, 1.76, 8.5], [10.22, 3.24, 4.9], [4.92, 8.34, 4.07], [3.96, 6.92, 1.97], [1.92, 10.21, 0.15], [0.07, 5.47, 3.76], [7.08, 9.06, 4.88], [2.11, 0.75, 4.84], [5.97, 2.85, 0.14], [3.8, 1.68, 7.46], [3.22, 3.88, 6.13], [0.29, 8.99, 4.93], [5.68, 2.71, 5.88], [8.54, 0.06, 10.1], [8.21, 2.85, 6.96], [5.05, 3.89, 8.12], [1.38, 1.78, 0.39], [8.56, 8.26, 0.54], [4.68, 5.8, 4.37], [11.16, 11.13, 7.16], [2.44, 4.73, 3.94], [9.36, 0.25, 5.05], [6.33, 0.97, 9.46], [2.41, 7.4, 4.03], [6.69, 5.51, 1.06], [0.84, 8.32, 1.73], [0.72, 2.38, 6.51], [10.62, 4.56, 8.38], [9.61, 5.63, 6.28], [7.33, 5.91, 3.73], [9.37, 5.14, 10.9], [2.96, 3.09, 9.8], [0.09, 3.89, 1.07], [5.86, 7.01, 9.89], [9.5, 7.29, 4.09], [6.71, 9.42, 9.32], [6.9, 5.05, 6.31], [2.51, 7.8, 6.67], [7.72, 3.54, 4.43], [2.69, 3.92, 1.31], [2.33, 10.07, 7.4], [4.21, 8.67, 8.65], [9.03, 4.31, 2.25], [1.07, 5.27, 6.3], [0.95, 10.92, 2.53], [8.27, 6.83, 9.03], [4.87, 9.12, 11.16], [9.79, 9.31, 2.69], [9.04, 2.69, 0.0], [0.07, 7.14, 7.78], [10.54, 10.19, 0.43], [5.08, 3.48, 2.94], [5.49, 11.14, 4.3], [8.1, 10.79, 1.45], [10.31, 9.35, 8.78], [7.99, 10.65, 7.61], [3.34, 9.48, 2.48], [4.71, 9.55, 6.27], [1.23, 2.36, 2.97], [3.69, 0.86, 10.46], [7.22, 2.08, 2.32], [5.58, 0.4, 1.25], [4.72, 6.38, 6.83], [1.35, 0.97, 9.1], [9.53, 8.7, 6.39], [3.35, 0.97, 2.45], [6.95, 7.52, 7.0], [7.3, 4.43, 9.22]], "Si": [[5.35, 8.54, 9.77], [1.38, 3.03, 1.43], [0.81, 9.87, 1.25], [9.69, 3.98, 0.83], [4.39, 3.08, 6.85], [7.13, 3.49, 5.91], [3.52, 8.95, 7.22], [10.92, 5.67, 7.24], [9.16, 9.62, 1.23], [5.55, 9.66, 4.88], [2.29, 1.69, 10.21], [3.59, 8.03, 3.07], [1.92, 0.83, 3.25], [7.33, 10.96, 9.03]], "Zr": [[6.3, 5.85, 8.14], [10.57, 0.05, 9.29], [3.09, 5.98, 5.7], [9.9, 1.67, 6.31], [6.25, 6.79, 5.14], [7.38, 1.24, 0.47], [9.13, 9.5, 4.6], [8.43, 8.53, 7.98], [3.77, 5.02, 2.57], [9.07, 3.61, 9.09], [0.42, 8.93, 6.96], [5.37, 1.42, 2.94], [1.97, 0.88, 6.93], [4.92, 2.53, 9.74], [6.97, 4.19, 2.51], [0.99, 3.71, 4.91], [7.84, 6.54, 10.98], [3.81, 10.54, 0.83], [9.32, 5.24, 4.35], [0.25, 7.56, 3.49]]}}, "density": {"method": "The volume that VASP's r²SCAN+rVV10 gave after the learned potential's quench.", "known_error": "It was 4% from the measured density (root mean square) in 45 oxide glasses and dense films.", "g_per_cm3": 3.94}, "thermal_conductivity": {"method": "Calculated by the harmonic theory of Allen and Feldman, in r²SCAN+rVV10 without spin, by our plane-wave PAW DFT code. That relaxed the cell's atoms again at its volume, to 0.003 eV/Å, and found its force constants by perturbation theory, at 500 eV and Γ. They were interpolated to 4×4×4 wavevectors, with the long-ranged forces of the Born charges. A mode's diffusivity sums its couplings to the others by the heat flux, and we gave that sum's delta function a Gaussian's standard deviation of 1.2 meV, which is four spacings of the lower half of the modes. The modes have Bose–Einstein statistics, and the structure is frozen at every temperature. Anharmonicity, the long free paths of sound waves, any electrons' heat and a film's interfaces are left out.", "known_error": "It usually reads low, and it failed its check on films. For about 55 bulk oxide glasses at room temperature, it gave a median 0.8 of the measured value, and 0.65 to 1.1 for eight in ten. About a quarter of those were measured as diffusivities, which we multiplied by our own heat capacities. For 19 oxide and nitride films the median was 0.8 too, but that range was 0.5 to 1.6, and it predicted the changes between one laboratory's films no better than assuming none. In–Zn and In–Ga–Zn oxides read 0.45 to 0.75, and no oxide of Hf or Zr could be checked. Other temperatures are nearly unchecked, and the cold values can be much lower still, as Si₃N₄'s was at 100 K.", "at_300_k_w_per_m_k": 0.765, "along_x_y_and_z_at_300_k_w_per_m_k": [0.853, 0.772, 0.67], "by_temperature_w_per_m_k": {"100 K": 0.385, "150 K": 0.532, "200 K": 0.636, "250 K": 0.71, "300 K": 0.765, "400 K": 0.837, "500 K": 0.88, "600 K": 0.908}}, "dielectric_response": {"method": "Perturbation theory in r²SCAN+rVV10 by our DFT code, on a shifted 2×2×2 mesh, with the ions' part from the harmonic modes at Γ. One soft mode can dominate that part in a cell.", "known_error": "These weren't themselves checked against measurements. In 356 oxide cells both constants were a median 2% above those of a method in VASP, whose static constant erred by about 25% against measured oxides. That one was 1.6 to 1.8 times too high for five of nine films with much La or Zr, and only 0.4 to 0.6 of the four highest measured constants, those of Nb₂O₅, SrTa₂O₆, LaLuO₃ and a bismuth borate.", "electronic_dielectric_constant": 3.42, "static_dielectric_constant": 11.8, "mean_born_charges_e": {"O": -2.14, "Si": 3.52, "Zr": 4.82}}, "run_times": ["r²SCAN+rVV10 relaxation, perturbation theory with a field and Allen–Feldman sums in our DFT code (102 atoms): 531 s on 16 vCPUs (AMD EPYC)."]}